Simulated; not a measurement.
{"formula": "As2S5", "space_group": "Fdd2", "property": "surface energy and band edges", "of": {"face": "(1 0 0)", "termination": "S (out of AsS), with As (out of AsS) at 0.95 Å and S at 1.55 Å beneath it as cut"}, "method": {"name": "r²SCAN+rVV10 on a slab, with HSE06 for the band edges that are marked so", "program": "dft", "known_error": "In our tests on ten faces, ionisation energies were on average 0.4 eV off in HSE06 and 0.8 in r²SCAN, and up to 1.1 and 1.7 too low (MgO), and seven faces' affinities 0.3 and 0.4 eV off on average, and up to 0.9 and 1.2; the surface energy is untested."}, "notes": ["The band edges are the crystal's own, and leave out the face's states in the gap.", "The cut isn't flat, but goes round some atoms.", "The cut breaks 2.8 As–S (2.35 Å) bonds per nm², for the two new faces together.", "The slab is bare and stoichiometric. A learned potential (PET-OMat) chose its cut and starting positions, from which r²SCAN+rVV10 relaxed it, with its middle held. A reconstruction may have been missed.", "The remaining notes are on the crystal's structure and ground state.", "The gap in r²SCAN+rVV10 is typically 20 to 30% too narrow, by our tests."], "caution": "Some of these results are doubtful; see the notes after them.", "structure": {"cell": {"a": 10.82, "b": 22.8, "c": 6.249}, "sites": [["As", "16b", 0.0808, 0.0623, 0], ["S", "8a", 0, 0, 0.2463], ["S", "16b", 0.0248, 0.1501, 0.1467], ["S", "16b", 0.0815, 0.4423, 0.2496]], "relaxed_in": "r²SCAN+rVV10", "starting_structure": "a calculated one from the Open Quantum Materials Database", "slab": {"atoms": 42, "thickness_A": 16.2, "surface_cell": {"a": 6.25, "b": 11.82, "gamma": 105.3}}}, "values": {"surface_energy_J_per_m2": 0.37, "ionisation_energy_eV": 6.08, "electron_affinity_eV": 3.79, "ionisation_energy_hse06_eV": 6.45, "electron_affinity_hse06_eV": 3.46, "gap_at_face_eV": 1.82, "filled_surface_states_above_valence_top_eV": 0.32, "empty_surface_states_below_conduction_bottom_eV": 0.16, "tensile_surface_stress_averaged_over_directions_N_per_m": 0.0, "outer_atoms_move_out_from_slab_middle_A": {"S": -1.16}}, "ground_state": {"method": "r²SCAN+rVV10", "program": "dft", "energy_above_hull_meV_per_atom": 65, "magnetic_order": "none"}, "notes_on_the_results": {"notes": ["Relaxing moves S atoms by up to 1.2 Å, so the values are of a face that has rearranged, and may no longer end as it was cut.", "Another cut of this face gives 0.32 J/m²."]}, "run_times": {"this_property": ["The learned potential PET-OMat, first guess at the structure, which DFT may not use (14 atoms): 14 s on 4 vCPUs (Intel Xeon).", "The learned potential PET-OMat, screening and relaxations of candidate slabs, 4 runs (at most 128 atoms): from 65 s (1 face) to 7.2 min (12 faces) on 16 vCPUs, summing to 14 min.", "r²SCAN+rVV10 single point, 14 runs: from 12 s (28 atoms, 8 k-points, cell with vacuum) to 4.2 min (84 atoms, 25 k-points, cell with vacuum) on 16 vCPUs (AMD EPYC), summing to 18 min.", "r²SCAN+rVV10 single point, 8 runs: from 8 s (14 atoms, 32 k-points) to 86 s (42 atoms, 8 k-points, cell with vacuum) on 4 vCPUs, summing to 4.8 min.", "r²SCAN+rVV10 relaxation in a fixed cell, 4 runs (6 k-points, cell with vacuum): from 51 s (28 atoms, 11 steps) to 94 s (28 atoms, 19 steps) on 16 vCPUs (AMD EPYC), summing to 4.5 min.", "r²SCAN+rVV10 relaxation in a fixed cell (42 atoms, 6 k-points, cell with vacuum, 9 steps): 2.9 min on 4 vCPUs (Intel Xeon 6975P-C).", "r²SCAN+rVV10 single point with band energies, 2 runs (42 atoms, 8 k-points, bands at 17 k-points, cell with vacuum): 52 to 53 s each on 16 vCPUs (AMD EPYC).", "r²SCAN+rVV10 single point with band energies, 2 runs (14 atoms, bands at 1 k-point): 17 s (32 k-points) and 30 s (20 k-points) on 4 vCPUs (AMD EPYC).", "HSE06 single point with band energies (14 atoms, 32 k-points, bands at 5 k-points): 32 s on 16 vCPUs (AMD EPYC).", "HSE06 single point, 2 runs (28 atoms, 4 k-points, cell with vacuum): 2.5 to 2.9 min each on 16 vCPUs (AMD EPYC).", "Together these used 12 vCPU-hours.", "These runs were for 7 cuts of its faces together."]}}